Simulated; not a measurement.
{"subject": "Segregation of Si in place of Sc to the coincidence interface of Al3Sc(111) with O-terminated α-quartz SiO2(0001)", "series": ["Guests in place of Sc at the coincidence interface of Al3Sc(111) with O-terminated α-quartz SiO2(0001), in which the guest changes", "Si in place of Sc at the interfaces of Al3Sc (L12), in which the other material or the faces that meet changes"], "method": "Plane-wave PAW r²SCAN, at a cutoff of 540 eV, with no spin–orbit coupling, zero-point energy or entropy. The periodic cell has 148 sites and one guest for every 0.87 nm² of the interface, 10.0 Å from its images. Its size is fixed, and its second interface, whose atoms are held, is 15.5 Å away across the Al3Sc. The learned potential PET-MAD proposed forms at the interface from 31 starts. r²SCAN relaxed 5 of those forms, mostly the likeliest to be lowest. The perfect crystal, in a cell of 108 sites, was searched likewise. Throughout, the perfect crystal included, the guest replaces one Sc atom. It may prefer another sort of site, which isn't compared here. A guest beside a vacancy wasn't tried, and a large one may lie lower there. Nor was it tried on the sites of the SiO2 or inside that, where it may lie lower. Relaxations ran to 0.015 eV/Å, looser than the program's default, on 4 k-points with a Gaussian smearing of 0.25 eV. Each energy is a single point on 27 k-points, at a smearing of 0.15 eV, with a search for lower electronic states, extrapolated to no smearing. In those the program solves a few k-points and interpolates to the rest, which isn't its default, and the search's trials take a coarser mesh. The other cells' meshes are about as dense. The other methods are such single points on r²SCAN's lowest structures, scaled to their own volume of Al3Sc: PBEsol (510 eV, lengths × 0.9961) and RPBE (510 eV, lengths × 1.0128). Neighbours are an element's atoms up to 1.25 times as far as its nearest. A Bader charge is left out where the program warned that the basins are ill-defined. A segregation energy is a form's energy less that of the guest's lowest form in the perfect crystal, so a negative one means that the interface binds it. Whether the guest would dissolve or precipitate isn't tested.", "known_errors": "In our tests on 6 cases at interfaces, twice the area moved the lowest segregation energy by 0.04 eV on average (8% of the mean size, and at most 0.11 eV), and the change in the work of separation by 0.07 eV on average (8% of the mean size, and at most 0.18 eV). Harder searches on other potentials found a form over 0.05 eV lower, in the bulk or at the interface, in none of 20 random cases, and on the faces in 4 of 20. None of those tests had a compound wire or SiO2. ", "lab_check": "Too few measurements could be compared to pass or fail our segregation energies at interfaces. Against the only one, a loosely measured enthalpy at Al's interface with Al₂O₃, r²SCAN bound the guest too weakly, by 57% of the measured size.", "clean_interface": {"method": "r²SCAN", "surface_cells_of_wire_and_partner": [3, 4], "angle_between_their_shortest_lattice_vectors_deg": 30.0, "wire_strain_percent": 0, "partner_principal_strains_percent": [1.7, 1.7], "wire_thickness_A": 15.5, "partner_thickness_A": 10.6, "wire_atoms_in_a_full_layer": 12, "wire_atoms_added_at_the_interface": 8, "wires_outer_layers": [{"atoms": 8, "spacing_from_the_partners_first_layer_A": 1.27}], "pairs_across_the_interface": {"Al-O": {"shortest_A": 1.75, "within_2.24_A": {"pairs_per_nm2": 10.4, "mean_A": 1.86}}, "Al-Si": {"shortest_A": 2.98}, "Sc-O": {"shortest_A": 2.05, "within_2.83_A": {"pairs_per_nm2": 6.9, "mean_A": 2.21}}, "Sc-Si": {"shortest_A": 3.06, "within_3.37_A": {"pairs_per_nm2": 2.3, "mean_A": 3.07}}}, "parted_face": "The faces keep the interface's own arrangement or number of atoms, so they aren't both perfect.", "work_of_parting_one_layer_within_the_wire_J_m2": 2.08, "bonds_that_the_partners_bare_face_formed_A": {"O-O": [1.46, 1.61, 1.62]}, "partner": "Every layer of it has distorted, by 0.23 to 0.9 Å.", "found_by": "learned potentials' searches over translations and the number of the wire's formula units, with the lowest forms relaxed in r²SCAN. The orientation and termination were chosen, and the interface was kept sharp."}, "doubts": ["Some of these results are doubtful; see the notes after them."], "in_the_perfect_crystal": [{"form": "in place of Sc", "r²SCAN": {"site_without_the_guest": {"neighbours": "12 Al at a mean 2.89 Å", "Voronoi_volume_A3": 17.1}, "guest_to_neighbours_A": {"Al": [2.81, 2.81, 2.82, 2.82, 2.82, 2.82, 2.82, 2.83, 2.83, 2.83, 2.83, 2.83]}, "guest_Voronoi_volume_A3": 15.9, "largest_move_of_the_host_A": 0.07, "guest_Bader_charge_e": -1.07}}], "at_the_interface": [{"form": "off its site, 1.4 Å from the plane, with one Sc site (the tightest) left empty 2.0 Å away", "such_places_per_nm2": 1.15, "r²SCAN": {"site_without_the_guest": {"neighbours": "3 O at a mean 2.12 Å", "Voronoi_volume_A3": 17.0}, "guest_off_that_site_A": 2.01, "guest_to_neighbours_A": {"Al": [2.42, 2.53, 2.57, 2.69], "Sc": [2.68, 3.22], "O": [3.32, 3.4, 3.48, 3.53, 3.62, 3.75, 3.82]}, "guest_Voronoi_volume_A3": 19.4, "largest_move_of_the_host_A": 2.06, "segregation_energy_eV": -2.01}}, {"form": "off its site, 1.1 Å from the plane, with one Sc site (the roomiest) left empty 2.8 Å away", "such_places_per_nm2": 1.15, "r²SCAN": {"site_without_the_guest": {"neighbours": "11 Al at a mean 2.96 Å, 2 O at a mean 3.75 Å and 5 Sc at a mean 4.07 Å", "Voronoi_volume_A3": 19.4}, "guest_off_that_site_A": 2.83, "guest_to_neighbours_A": {"Al": [2.44, 2.45, 2.46, 2.54, 2.56], "O": [3.22, 3.24, 3.28, 3.43, 3.49, 3.54, 4.0, 4.02]}, "guest_Voronoi_volume_A3": 17.9, "largest_move_of_the_host_A": 0.58, "segregation_energy_eV": -1.66}}, {"form": "off its site, 2.0 Å from the plane, with one Sc site left empty 3.5 Å away", "such_places_per_nm2": 1.15, "r²SCAN": {"site_without_the_guest": {"neighbours": "2 O at a mean 2.13 Å and 6 Al at a mean 2.97 Å", "Voronoi_volume_A3": 18.4}, "guest_off_that_site_A": 3.47, "guest_to_neighbours_A": {"Al": [2.36, 2.45, 2.47], "Sc": [2.66, 3.26, 3.32], "O": [3.22, 3.49, 3.99, 4.01]}, "guest_Voronoi_volume_A3": 20.4, "largest_move_of_the_host_A": 0.75, "segregation_energy_eV": -1.21}}, {"form": "in place of Sc, 3.1 Å from the plane", "such_places_per_nm2": 1.15, "r²SCAN": {"site_without_the_guest": {"neighbours": "11 Al at a mean 2.86 Å", "Voronoi_volume_A3": 17.3}, "guest_off_that_site_A": 0.51, "guest_to_neighbours_A": {"Al": [2.54, 2.58, 2.63, 2.65, 2.75, 2.82, 2.88, 2.99, 2.99, 3.13]}, "guest_Voronoi_volume_A3": 16.6, "largest_move_of_the_host_A": 0.23, "segregation_energy_eV": -0.71}}, {"form": "in place of Sc, 2.7 Å from the plane", "such_places_per_nm2": 1.15, "r²SCAN": {"site_without_the_guest": {"neighbours": "11 Al at a mean 2.86 Å", "Voronoi_volume_A3": 17.1}, "guest_off_that_site_A": 0.83, "guest_to_neighbours_A": {"Al": [2.44, 2.46, 2.55, 2.73, 2.75, 2.82, 3.0], "Sc": [3.14, 3.91], "O": [3.27, 3.58]}, "guest_Voronoi_volume_A3": 16.4, "largest_move_of_the_host_A": 0.26, "guest_Bader_charge_e": -2.17, "segregation_energy_eV": -0.66}}], "lowest_form": {"segregation_energy_eV": {"r²SCAN": -2.01, "PBEsol": -1.5, "RPBE": -1.69}, "agreement": "The methods agree on the sign. In r²SCAN, PBEsol and RPBE the interface binds the guest. They span 0.51 eV, or 25% of the largest."}, "cohesion": {"method": "The cell is parted between its two materials by 13 Å of vacuum, with a dipole correction, and relaxed. The change in the work of separation is the guest's energy on the faces less that in its lowest form at the interface (Rice and Wang's measure), so a positive one strengthens it and a negative one embrittles it. This is ideal brittle parting, with no plasticity, and it matters only as far as the guest gathers there. r²SCAN relaxed 4 of the potential's forms on the faces. The two materials stay joined at the cell's second interface.", "lab_check": "This sort missed its lab check, of the sign of a guest's effect on adhesion. With the guest in the lowest form that counted on either face, r²SCAN (in some cases r²SCAN+rVV10) had the right sign in 12 of 13 cases where it lowers a measured adhesion, and in 6 of 11 where it raises one (3 of 11 before we found values on oxides' faces unsound, and stopped counting them). With the guest kept on the wire's face those were 9 of 13 and 9 of 11. Most of the measurements are loose, and a bare face can be far more reactive than a real one.", "doubts": ["The bare oxygen-rich face is far more reactive than a real one, and the lowest way of pairing its oxygens wasn't searched for.", "Some of these results are doubtful; see the notes after them."], "with_the_guest_on_the_face_of_the_wire": {"form": "in the outermost plane of the face of Al3Sc, with one Sc site left empty 2.9 Å away", "r²SCAN": {"site_without_the_guest": {"neighbours": "7 Al at a mean 2.90 Å"}, "guest_off_that_site_A": 2.91, "guest_to_neighbours_A": {"Al": [2.51, 2.58, 2.93, 2.96], "Sc": [2.72, 2.86]}, "largest_move_of_the_host_A": 0.36, "guest_Bader_charge_e": -1.67, "change_in_work_function_eV": 0.51, "segregation_energy_eV": -2.49}, "change_in_work_of_separation_eV_per_guest": {"r²SCAN": -0.49, "PBEsol": -0.68, "RPBE": -0.38}, "at_this_coverage": {"r²SCAN": {"J_m2": -0.09, "percent_of_the_clean_work": -1.5}}, "agreement": "The methods agree on the sign. In r²SCAN, PBEsol and RPBE it lowers the work of this parting, which may not be the easiest. They span 0.30 eV, or 44% of the largest."}, "with_the_guest_on_the_face_of_the_other_material": "No value is given. That parting may be the easier one.", "notes_on_the_results": {"doubts": ["In r²SCAN, PBEsol and RPBE, on the faces, the cell without the guest is magnetic, and the guest can change its moments.", "The clean Al3Sc parts more easily within itself, so this isn't where the joint would break, and its own atoms may also gain by staying on the other face.", "So its faces are metastable, and the value of a guest that disturbs them is unsure by up to about 3.8 eV."]}}, "structure": {"about": "The lowest form at the interface, relaxed in r²SCAN, in Å, from the guest outwards. The interface is normal to z.", "cell": [[8.669, 5.005, 0.0], [-8.669, 5.005, 0.0], [-0.989, 0.614, 26.076]], "atoms": "Si 0.00 0.00 0.00; Al -1.11 0.91 -1.95; Al 1.80 -1.59 0.79; Al 0.60 -1.86 -1.68; Sc -2.20 1.36 0.68; Al 2.08 0.76 -1.53; Sc -2.28 -1.66 -1.54; O 2.71 -0.31 1.89; O -1.89 -2.35 1.58; O 1.78 2.17 2.07; O 0.72 0.07 3.45; Si 2.02 0.83 2.87; O 1.25 -2.83 1.87; Sc 0.56 3.21 -1.72; O -3.28 -0.15 1.82; O -1.56 2.97 1.82; Al 1.80 3.42 0.89; Si -2.60 -1.41 2.66; Sc 0.57 -0.03 -4.05; Al -0.70 4.04 0.53; Al 4.11 -0.44 0.71; Al -3.81 0.78 -1.68; O -1.69 -0.73 3.82; Sc 3.50 -1.77 -1.62; Al -2.33 3.32 -1.59; Al -0.84 -4.22 -1.62; Si -0.38 -0.18 4.59; Al -2.36 -0.09 -4.06; Al -4.68 -0.06 0.64; Al -0.90 -2.54 -4.00; Al -0.89 2.51 -4.08; Al 2.02 2.46 -4.00; Al 2.00 -2.55 -4.02; Al 4.91 0.86 -1.49; O 2.93 1.18 4.16; Al 3.44 -0.04 -3.98; O -0.66 1.23 5.33; O -3.67 -2.38 3.41; O -3.65 2.63 3.30; Al -5.23 -1.75 -1.40; O 5.39 -0.04 1.98; O 0.10 -1.26 5.70; Al -3.78 -2.53 -3.93; Al -3.77 2.46 -4.00; O -6.06 -0.11 1.84; Al -0.89 -0.83 -6.39; O -0.71 -3.74 5.37; Sc -5.25 -0.05 -3.98; Si 4.17 2.07 4.67; Al 0.56 1.67 -6.39; Al 6.50 1.13 0.81; O -3.91 0.90 5.35; Al 2.00 -0.83 -6.39; Si -0.40 4.86 4.68; Si -4.55 2.17 4.57; Si -0.09 2.31 6.41; O 0.14 3.75 5.71; Si 6.09 -1.26 2.83; Al -6.71 0.76 -1.57; Si -0.11 -2.69 6.43; Sc -2.35 1.66 -6.37; O 4.05 -1.55 5.56; Sc 0.55 -3.33 -6.38; O -5.96 1.65 3.98; O 1.33 1.86 7.00; Sc 3.44 1.67 -6.35; Sc 6.31 -0.02 -3.98; Si -6.86 1.00 2.79; Al -3.81 -0.84 -6.38; Al -2.34 -3.32 -6.35; O -4.95 -1.61 5.48; O 4.94 1.03 5.66; Si -4.30 -0.37 6.28; O -2.94 -0.86 6.99; Al -0.90 4.19 -6.38; O 1.30 -3.29 6.94; Si 4.48 -0.29 6.50; O 6.86 -0.67 4.09; O 3.19 0.06 7.40; Al 4.87 -0.83 -6.36; O -1.18 2.42 7.60; O -1.12 -2.59 7.69; Al -5.23 1.67 -6.38; Si 2.07 0.96 8.12; Si -2.25 -1.59 8.25; O -8.02 0.09 3.48; Al -0.89 0.85 -8.74; O 0.98 0.02 8.83; Al 0.56 -1.63 -8.77; Al 1.99 0.87 -8.77; Al -8.12 -0.02 -4.02; O -5.37 0.05 7.39; Sc -2.35 -1.65 -8.73; Al -6.68 -0.83 -6.38; O -1.58 -0.50 9.21; Si -2.15 3.36 8.48; Sc 0.55 3.39 -8.75; O 5.72 -0.68 7.46; Sc 3.44 -1.63 -8.75; Al -3.81 0.85 -8.74; Al -0.90 -4.13 -8.71; O 2.76 1.96 9.21; O 2.81 -2.97 8.99; Al 2.00 -4.13 -8.76; Si -0.24 0.08 9.90; O -3.36 -2.40 9.13; Al 4.86 0.87 -8.73; O -3.22 2.44 9.28; Al -5.24 -1.64 -8.76; Si -6.54 0.92 8.06; O -1.25 4.27 9.50; O -0.53 1.55 10.41; Al 6.32 -1.65 -8.70; O 3.72 -0.86 10.32; Si 3.99 2.57 10.04; Si 0.19 4.67 10.10; O 0.16 -0.90 11.15; Sc 0.54 0.12 -11.24; Al -2.34 0.07 -11.01; Si -4.70 2.63 9.92; Al -0.91 2.60 -11.02; Al -0.87 -2.45 -11.07; Al 1.96 -2.41 -11.12; O -7.46 -0.14 8.87; Al 1.98 2.57 -11.14; Al 3.46 0.12 -11.14; O 0.27 -4.01 11.04; O 0.70 3.62 11.33; O -5.15 -1.07 10.78; Al -3.73 -2.45 -11.21; Al 0.51 -4.91 -11.16; O 4.18 1.63 11.40; Al -0.52 2.24 12.06; Al 4.88 -2.47 -11.05; Sc -5.23 0.01 -11.20; O -4.84 1.75 11.35; Al 3.84 -0.16 11.98; Al 1.17 -0.13 12.56; Sc 6.29 0.03 -10.99; Sc -0.43 -2.55 12.43; Al -2.19 -0.20 12.78; Sc 2.39 2.50 12.52; Al -4.74 -0.01 12.20; Al 2.57 -2.51 12.78; Al -3.22 -2.73 12.73; Sc -3.28 2.37 12.79; Al 6.64 -0.20 12.76; Al -7.78 0.02 12.64"}, "notes_on_the_results": {"doubts": ["A form that counts at the interface moves three or more of the host's atoms by over 0.6 Å in this narrow cell, so its energy may depend on the coverage. "]}, "run_times": ["relaxations with the learned potential PET-MAD, which propose the guest's sites, 3 runs (108 to 148 atoms): 98 to 471 s each on 16 vCPUs (AMD EPYC, Intel Xeon).", "r²SCAN relaxation, 10 runs (108 to 148 atoms): 58 to 760 s each on 8 vCPUs (AMD EPYC).", "r²SCAN relaxation, 3 runs (108 to 148 atoms): 9 to 28 s each on one H100.", "r²SCAN single point, with a search for lower electronic states, in the DFT code (108 atoms): 312 s on 8 vCPUs (AMD EPYC).", "r²SCAN single point, with a search for lower electronic states, in the DFT code, 2 runs (108 to 148 atoms): 26 to 63 s each on one H100.", "PBEsol stresses of the perfect crystal, for its lattice, in the DFT code (4 atoms): 5 s on 16 vCPUs (AMD EPYC).", "PBEsol single point, with a search for lower electronic states, in the DFT code, 2 runs (108 to 148 atoms): 17 to 35 s each on one H100.", "PBEsol single point, with a search for lower electronic states, in the DFT code (108 atoms): 146 s on 8 vCPUs (AMD EPYC).", "RPBE stresses of the perfect crystal, for its lattice, in the DFT code (4 atoms): 5 s on 16 vCPUs (AMD EPYC).", "RPBE single point, with a search for lower electronic states, in the DFT code, 2 runs (108 to 148 atoms): 16 to 41 s each on one H100.", "RPBE single point, with a search for lower electronic states, in the DFT code (108 atoms): 171 s on 8 vCPUs (AMD EPYC).", "r²SCAN single point, with a search for lower electronic states, in the DFT code, 8 runs (148 atoms): 30 to 60 s each on one H200.", "PBEsol single point, with a search for lower electronic states, in the DFT code, 4 runs (148 atoms): 16 to 33 s each on one H200.", "RPBE single point, with a search for lower electronic states, in the DFT code, 4 runs (148 atoms): 18 to 41 s each on one H200.", "r²SCAN relaxation, 6 runs (148 atoms): 22 to 34 s each on one H200."]}